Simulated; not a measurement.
{"material": "I4/mmm In(101) on P6₃/mmc TlInS₂(0001)", "family": "metals on semiconductors and insulators", "design": {"substrate": "TlInS2", "film": "In", "fit": 1}, "method": "One abrupt interface between two stoichiometric slabs in vacuum, at 0 K, with the film strained to the substrate. Indices are on the axes of each space group's standard setting. Each crystal was relaxed beforehand in r²SCAN+rVV10 in VASP. The learned potential PET-MAD ranked its faces and endings, and with D3 chose the arrangement, and but for magnetic metals and some other magnets set the film's thinning and inner displacements and each slab's far face, which DFT holds as they are. r²SCAN+rVV10 in our DFT code (PAW, 480 eV, dipole correction) relaxed up to 6 Å on each side of the interface, and the same atoms of each slab alone, for up to three pairs of endings. The values are those of the pair with the highest work of separation less the cost of its two cuts, which is the potential's less what the bare slabs gain in DFT. Band edges are those of the unstrained bulk crystals in HSE06, plus any spin–orbit shift from r²SCAN in VASP, lined up by the atoms' potentials in each slab's middle, and followed to the interface along any field there.", "check_against_measurements": {"summary": "The barriers were compared with published measurements on 249 pairs, whatever face was measured and with a pair's two barriers related by its measured gap, and were 0.45 eV off for electrons and 0.53 for holes (root mean square), with the largest misses on wide gaps. Their differences between two substrates under one metal beat predicting none, though for electrons only narrowly without the gaps of over 5 eV, but those between two metals on one substrate didn't: they were 0.44 eV off against 0.38, though 70% of those measured at 0.2 eV or more had the right sign. The works were compared with those of 62 pairs, mostly from liquid drops on ceramics or glass and then raised by 28% (the median by which the solid metals' calculated surface energies exceed their liquids' measured surface tensions), and were 0.76 J/m² too high on average, most of all on nitrides, SiC and diamond, and their differences were worse than predicting none (1.04 against 0.54 J/m²). The dipole is unchecked. Where two metals' barriers were calculated to differ by 0.65 eV or more, the measured difference was typically a third of that, so a ranking of metals is the calculation's, and may not hold in real contacts. The 25 electron barriers that were calculated at 0.6 eV or less, with 1.5 eV or more for holes, were 0.5 eV too low on average. About a fifth of the library was added after this comparison: most of its magnets, ordered alloys and semimetals, every crystal of over 24 atoms, and those with Pr, Nd or a noble gas. Eleven electron barriers with those metals, seven of them Cr's, were then 0.77 eV off, or 0.43 without Cr on BN, which was 2.2 eV too low. Three more were stopped unfinished.", "properties": {"electron barrier": {"bar": "missed, with an error in a change of substrate of 0.63 eV, against a bar of 0.40 and 1.31 for predicting no change", "least_change_taken_as_resolved": "0.65 eV"}, "hole barrier": {"bar": "missed, with an error in a change of substrate of 0.80 eV, against a bar of 0.40 and 1.71 for predicting no change", "least_change_taken_as_resolved": "0.8 eV"}}, "failed": {"a barrier's change between two metals on one substrate": "an error of 0.44 eV, against a bar of 0.40 and 0.38 for predicting no change", "work of separation": "an error in a change of 1.04 J/m², against a bar of 0.45 and 0.54 for predicting no change"}}, "warnings": ["Spin–orbit coupling may close or invert TlInS₂'s gap, which these edges don't allow for, so they may be out by a few tenths of an eV.", "Nothing tests how far the two crystals would react in time, or whether this interface could be grown. Other faces, endings or oxygen contents can give very different values."], "caution": "Some of these results are doubtful; see the notes after them.", "substrate": {"formula": "TlInS2", "space_group": "P6_3/mmc", "face": "(0001)", "cells_in_the_ending": 2, "outer_planes_before_relaxing": "Tl, S₂ at 2.3 Å", "on_the_relaxed_bare_face": "each element's outermost atom lies at a depth of 0.0 Å for Tl, 1.9 Å for S and 3.3 Å for In", "hse06_gap_eV": 0.78, "r2scan_rvv10_gap_without_spin_orbit_coupling_eV": 0.55, "spin_orbit_coupling_included": true, "bare_ionisation_energy_eV": 4.32, "bare_electron_affinity_eV": 3.54}, "film": {"formula": "In", "space_group": "I4/mmm", "face": "(101)", "cells_in_the_ending": 1, "outer_planes_before_relaxing": "In, In at 2.7 Å", "note": "The lattice lengths are the unstrained crystal's, and the bare levels the strained film's.", "bare_work_function_eV": 3.95}, "fit": "8 cells of In(101) on 6 of TlInS₂(0001), with [010] along [01-10], in 76.7 Å² and 112 atoms; the film is strained by +0.6% and +0.0% in the plane and −0.3% along its normal", "values": {"electron_barrier_eV": 0.16, "hole_barrier_eV": 0.63, "work_of_separation_J_per_m2": 0.3, "shortest_distance_across_A": 3.18, "interface_dipole_eV": 0.26}, "standard_errors": {}, "definitions": {"electron_barrier_eV": "The substrate's conduction edge less the Fermi level.", "hole_barrier_eV": "The Fermi level less the substrate's valence edge.", "work_of_separation_J_per_m2": "The energy to part the interface into two relaxed slabs, with the film still strained.", "shortest_distance_across_A": "The shortest distance between an atom of the substrate and one of the film.", "interface_dipole_eV": "How far joining raises the film's levels against the substrate's, from where a common vacuum level puts them."}, "search": ["the learned potential PET-MAD, with D3's dispersion, relaxed 32 placings, and has a work of separation of 0.28 J/m² for this one", "TlInS₂(0001) is made neutral by a partly filled outer plane, and ends, before relaxing and in 2 cells of its face, in Tl, S₂ at 2.3 Å"], "other_endings": [], "bonding": "shortest distance across 3.18 Å (In–Tl, the film's atom first); contacts within 1.17 times their covalent radii and 0.7 Å of both atoms' shortest: In–Tl 3.9 per nm² at 3.18–3.26 Å", "structure": {"cell_A": [[-5.763, -3.327, 0.0], [5.763, -9.982, 0.0], [0.0, 0.0, 50.4]], "symbols": "Tl S S In In S S Tl Tl S S In In S S Tl Tl S S In In S S Tl Tl S S In In S S Tl Tl S S In In S S Tl Tl S S In In S S Tl Tl S S In In S S Tl Tl S S In In S S Tl Tl S S In In S S Tl In In In In In In In In In In In In In In In In In In In In In In In In In In In In In In In In In In In In In In In In", "substrate_atoms": 72, "positions_from_the_learned_potential_A": [[0.03, -8.85, 7.68], [-0.02, -4.44, 9.66], [-1.91, -7.75, 9.62], [3.82, -6.66, 11.08], [0.02, -6.64, 11.08], [1.94, -5.53, 12.52], [-0.02, -8.88, 12.52], [0.0, -4.44, 14.79], [-1.92, -7.76, 14.79], [1.92, -5.55, 17.07], [0.0, -8.87, 17.07], [-1.92, -9.98, 18.51], [0.0, -6.65, 18.51], [0.0, -4.44, 19.95], [-1.92, -7.76, 19.95], [1.92, -5.55, 22.23], [0.0, -8.87, 22.23], [-0.01, -4.44, 24.5], [-1.91, -7.75, 24.51], [3.82, -6.66, 25.96], [0.01, -6.64, 25.92], [1.91, -5.54, 27.38], [-0.01, -8.87, 27.4], [-1.97, -7.82, 29.25], [-1.89, -5.52, 7.68], [3.83, -11.1, 9.66], [-3.83, -4.43, 9.62], [1.9, -3.34, 11.08], [-1.9, -3.32, 11.08], [0.02, -2.21, 12.52], [-1.94, -5.56, 12.52], [-1.92, -1.11, 14.79], [-3.84, -4.44, 14.79], [0.0, -2.22, 17.07], [-1.92, -5.55, 17.07], [-3.84, -6.65, 18.51], [-1.92, -3.33, 18.51], [-1.92, -1.11, 19.95], [-3.84, -4.44, 19.95], [0.0, -2.22, 22.23], [-1.92, -5.55, 22.23], [3.83, -11.09, 24.5], [-3.83, -4.42, 24.51], [1.9, -3.33, 25.96], [-1.91, -3.31, 25.92], [0.0, -2.21, 27.37], [-1.93, -5.54, 27.4], [-3.86, -4.44, 29.24], [1.95, -12.18, 7.68], [1.91, -7.77, 9.66], [0.01, -11.08, 9.62], [5.74, -9.99, 11.08], [1.94, -9.97, 11.08], [3.86, -8.86, 12.52], [1.9, -12.21, 12.52], [1.92, -7.76, 14.79], [0.0, -11.09, 14.79], [3.84, -8.87, 17.07], [1.92, -12.2, 17.07], [0.0, 0.0, 18.51], [1.92, -9.98, 18.51], [1.92, -7.76, 19.95], [0.0, -11.09, 19.95], [3.84, -8.87, 22.23], [1.92, -12.2, 22.23], [1.9, -7.77, 24.5], [0.0, -11.08, 24.52], [5.74, -9.99, 25.96], [1.93, -9.97, 25.92], [3.83, -8.87, 27.38], [1.91, -12.2, 27.4], [-0.08, -11.1, 29.25], [-1.2, -5.15, 42.72], [-2.15, -6.84, 40.02], [-3.1, -5.18, 37.4], [-1.11, -5.14, 34.81], [0.78, -5.22, 32.0], [1.68, -10.14, 42.72], [0.73, -11.83, 40.02], [-0.22, -10.17, 37.4], [1.7, -10.15, 34.78], [3.62, -10.11, 31.97], [-1.2, -8.48, 42.72], [3.61, -6.84, 40.02], [2.66, -5.18, 37.4], [-1.21, -8.52, 34.76], [0.7, -8.52, 32.05], [1.68, -3.49, 42.72], [0.73, -5.17, 40.02], [-0.22, -3.52, 37.4], [1.69, -3.56, 34.81], [-2.15, -6.72, 32.22], [-4.08, -3.49, 42.72], [0.73, -1.84, 40.02], [-0.22, -0.19, 37.4], [-4.04, -3.62, 34.8], [-2.08, -3.48, 32.06], [4.57, -8.48, 42.72], [3.61, -10.16, 40.02], [2.66, -8.51, 37.4], [4.6, -8.51, 34.75], [0.86, -11.9, 32.21], [1.68, -6.82, 42.72], [0.73, -8.5, 40.02], [-0.22, -6.85, 37.4], [1.69, -6.89, 34.77], [3.58, -6.86, 32.06], [-1.2, -1.83, 42.72], [-2.15, -3.51, 40.02], [-3.1, -1.86, 37.4], [-1.25, -1.81, 34.79], [0.67, -1.9, 32.13]], "relaxed_positions_A": [[0.03, -8.85, 7.68], [-0.02, -4.44, 9.66], [-1.91, -7.75, 9.62], [3.82, -6.66, 11.08], [0.02, -6.64, 11.08], [1.94, -5.53, 12.52], [-0.02, -8.88, 12.52], [0.0, -4.44, 14.79], [-1.92, -7.76, 14.79], [1.92, -5.55, 17.07], [0.0, -8.87, 17.07], [-1.92, -9.98, 18.51], [0.0, -6.65, 18.51], [0.0, -4.44, 19.95], [-1.92, -7.76, 19.95], [1.92, -5.55, 22.23], [0.0, -8.87, 22.23], [-0.01, -4.44, 24.5], [-1.92, -7.76, 24.5], [3.82, -6.66, 25.95], [0.01, -6.64, 25.92], [1.92, -5.55, 27.38], [-0.0, -8.87, 27.4], [-1.96, -7.82, 29.25], [-1.89, -5.52, 7.68], [3.83, -11.1, 9.66], [-3.83, -4.43, 9.62], [1.9, -3.34, 11.08], [-1.9, -3.32, 11.08], [0.02, -2.21, 12.52], [-1.94, -5.56, 12.52], [-1.92, -1.11, 14.79], [-3.84, -4.44, 14.79], [0.0, -2.22, 17.07], [-1.92, -5.55, 17.07], [-3.84, -6.65, 18.51], [-1.92, -3.33, 18.51], [-1.92, -1.11, 19.95], [-3.84, -4.44, 19.95], [0.0, -2.22, 22.23], [-1.92, -5.55, 22.23], [3.83, -11.09, 24.49], [-3.83, -4.43, 24.51], [1.9, -3.33, 25.96], [-1.91, -3.31, 25.93], [-0.0, -2.21, 27.38], [-1.93, -5.55, 27.41], [-3.86, -4.43, 29.25], [1.95, -12.18, 7.68], [1.91, -7.77, 9.66], [0.01, -11.08, 9.62], [5.74, -9.99, 11.08], [1.94, -9.97, 11.08], [3.86, -8.86, 12.52], [1.9, -12.21, 12.52], [1.92, -7.76, 14.79], [0.0, -11.09, 14.79], [3.84, -8.87, 17.07], [1.92, -12.2, 17.07], [0.0, 0.0, 18.51], [1.92, -9.98, 18.51], [1.92, -7.76, 19.95], [0.0, -11.09, 19.95], [3.84, -8.87, 22.23], [1.92, -12.2, 22.23], [1.91, -7.76, 24.49], [0.0, -11.09, 24.5], [5.75, -9.99, 25.96], [1.93, -9.97, 25.91], [3.83, -8.87, 27.37], [1.91, -12.19, 27.4], [-0.08, -11.1, 29.25], [-1.06, -5.4, 42.77], [-2.01, -7.08, 40.07], [-2.96, -5.43, 37.45], [-1.13, -5.14, 34.82], [0.75, -5.21, 31.94], [1.82, -10.39, 42.77], [0.87, -12.07, 40.07], [-0.08, -10.42, 37.45], [1.71, -10.13, 34.78], [3.61, -10.12, 31.9], [-1.06, -8.73, 42.77], [3.75, -7.08, 40.07], [2.8, -5.43, 37.45], [-1.2, -8.51, 34.78], [0.7, -8.51, 31.99], [1.82, -3.73, 42.77], [0.87, -5.42, 40.07], [-0.08, -3.76, 37.45], [1.68, -3.55, 34.84], [-2.18, -6.73, 32.23], [-3.94, -3.73, 42.77], [0.87, -2.09, 40.07], [-0.08, -0.44, 37.45], [-4.03, -3.57, 34.84], [-2.08, -3.47, 32.03], [4.7, -8.73, 42.77], [3.75, -10.41, 40.07], [2.8, -8.76, 37.45], [4.57, -8.5, 34.77], [0.83, -11.9, 32.22], [1.82, -7.06, 42.77], [0.87, -8.74, 40.07], [-0.08, -7.09, 37.45], [1.67, -6.86, 34.77], [3.59, -6.83, 32.02], [-1.06, -2.07, 42.77], [-2.01, -3.75, 40.07], [-2.96, -2.1, 37.45], [-1.24, -1.81, 34.8], [0.68, -1.89, 32.16]], "largest_force_eV_per_A": 0.019}, "notes_on_the_results": {"known_limit": "Against measurements of liquid metals on crystals with a gap, this method's works of separation did worse than predicting no change. They are those of ideal, clean faces, and can be many times the measured ones, above all on diamond, SiC and nitrides. ", "warnings": ["TlInS₂'s bare levels, and so the dipole, are those of its partly filled plane, and may be far from a real surface's. So may the line-up, where the crystals hardly bond.", "The calculated cell of In differs in shape from its measured one by over 5%, so the fit and the strains may not be the real crystal's."]}, "run_times": ["structure search with the learned potential PET-MAD and D3 (112 atoms): 149 s on 16 vCPUs (AMD EPYC).", "r²SCAN+rVV10 potentials and edges of a bulk crystal in our DFT code (8 atoms): 5 s on 16 vCPUs (AMD EPYC).", "HSE06 band edges of a bulk crystal in our DFT code (8 atoms): 12 s on 16 vCPUs (AMD EPYC).", "r²SCAN+rVV10 relaxation of a slab in our DFT code, 3 runs (40 to 112 atoms): 56 to 480 s each on 16 vCPUs (Intel Xeon).", "r²SCAN+rVV10 single point of a slab in our DFT code (112 atoms): 216 s on 60 vCPUs (Intel Xeon).", "r²SCAN+rVV10 single point of a slab in our DFT code, 2 runs (40 to 72 atoms): 36 to 114 s each on 16 vCPUs (AMD EPYC, Intel Xeon)."]}